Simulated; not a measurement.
{"formula": "SrLaZn2", "space_group": "P4/mmm", "property": "orbital make-up of the electronic states", "method": {"name": "r²SCAN, with Löwdin's projections of the states", "program": "our DFT code", "known_error": "In our tests on 61 crystals, our DFT code and VASP agreed within 0.05 eV on a centre and 1 point on a share nine times in ten, but another choice of orbitals often changes a share by 10 to 60% of itself, and typically moves a centre by 0.1 eV, or by 0.3 for an early metal's d and 0.7 for a metal's p."}, "notes": ["Our DFT code projects the states on free atoms' orbitals, made orthogonal by Löwdin's method, and our own script averages over energy, so counts and shares are approximate.", "A shell's centre is the mean energy of the middle 80% of its filled states, over all its element's atoms, and its marks are the means around their 10% and 90% points. Its count includes its share of the bonds, so a formally empty shell has one too.", "In our tests against measurement (in arXiv:1505.05245 and arXiv:2007.11150), r²SCAN put the d states of Zn and Cd 1.6 to 3.2 eV too high.", "Energies are from the Fermi level, and states are counted down to −12 eV, or −17 for La 5d and Zn 3d. A shell may have gaps between its marks, so its centre is a mean and needn't be a level. Weight in a distant band can pull a mark far out, and the centre too.", "Densities of states are of both spins, and are converged to about 5%, except beside narrow peaks and in dips. Those at the Fermi level are averaged over about 0.1 eV, so beside a steep edge they take in its tail.", "The rest of the states lies in shells that aren't named, such as most elements' outer s, or in no orbital, as between the atoms. Most metals' empty p shells aren't projected on, so their neighbours' counts and shares take in part of that weight.", "The empty d shell of Sr is projected on for the shares, and not for the counts.", "The d shells of Sr and La are wide enough to take in part of the neighbours' states, so their weight in the filled states and at the Fermi level can be too high.", "The f shell of La is empty in the free atom, so its count is mixed in from other states, and its weight in the filled states and at the Fermi level depends much on the projection."], "caution": "The crystal's structure or ground state is in some doubt; see the notes after the results.", "values": {"filled_shells": {"La 5d": {"electrons_per_atom": 2.9, "centre_eV": -1.57, "lower_mark_eV": -4.2, "upper_mark_eV": -0.2}, "La 4f": {"electrons_per_atom": 0.2, "centre_eV": -0.85, "lower_mark_eV": -3.8, "upper_mark_eV": -0.1}, "Zn 3d": {"electrons_per_atom": 10.0, "centre_eV": -7.21, "lower_mark_eV": -7.3, "upper_mark_eV": -7.1}}, "states_at_the_fermi_level_per_eV_per_atom": 0.66, "mean_states_per_eV_per_atom_in_ranges_from_the_fermi_level": {"−1.5 to 0 eV": 0.74, "−0.3 to 0 eV": 0.73, "0 to 0.3 eV": 0.65, "0 to 1.5 eV": 0.76}, "shares_at_the_fermi_level_percent": {"La 5d": 39, "Sr 4d": 23, "La 4f": 6, "Zn 3d": 1, "the rest": 31}, "states_at_the_fermi_level_per_eV_per_atom_of_its_element": {"Sr 4d": 0.61, "La 5d": 1.02, "La 4f": 0.15, "Zn 3d": 0.008}}, "structure": {"cell": {"a": 3.836, "c": 7.584}, "sites": [["Sr", "1a", 0, 0, 0], ["La", "1b", 0, 0, 0.5], ["Zn", "2h", 0.5, 0.5, 0.2738]], "relaxed_in": "r²SCAN", "starting_structure": "a calculated one from the Alexandria database"}, "ground_state": {"method": "r²SCAN", "program": "our DFT code", "energy_above_hull_meV_per_atom": 45, "magnetic_order": "ferromagnetic", "kind_of_order_is_decided_in_this_method": false}, "notes_on_the_results": {"notes": ["Within 1.5 eV of the Fermi level the density of states, per eV and atom and averaged over about 0.1 eV, is highest (1.13) at +1.45 eV. Within 1.5 eV of the Fermi level it is lowest (0.43) at the lower end of that range.", "The remaining notes are on the crystal's structure and ground state.", "The magnetic order is undecided, since a rougher run with opposed spins, which are slight within the atomic spheres, ended near or below parallel spins and wasn't followed up. DFT often gives a metal weak moments that the real one lacks, so this one's may not be real."]}, "run_times": {"this_property": ["Our DFT code, r²SCAN single point with density of states, 2 runs (4 atoms, 405 k-points, 2,601-point k-mesh for the density of states, spin-polarised): 42 s each on 4 vCPUs (AMD EPYC).", "Of these, the runs added for the analysis of the shells (methods run: r²SCAN) used 2.8 vCPU-minutes.", "Of these, the runs added for the analysis of the Fermi level (methods run: r²SCAN) used 2.8 vCPU-minutes.", "A calculation may also rest on runs that weren't added for it."]}}